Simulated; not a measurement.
{"formula": "K2PrCl5", "space_group": "Pnma", "property": "orbital make-up of the electronic states", "method": {"name": "r²SCAN+rVV10, with Löwdin's projections of the states", "program": "our DFT code", "known_error": "In our tests on 61 crystals, our DFT code and VASP agreed within 0.05 eV on a centre and 1 point on a share nine times in ten, but another choice of orbitals often changes a share by 10 to 60% of itself, and typically moves a centre by 0.1 eV, or by 0.3 for an early metal's d and 0.7 for a metal's p."}, "notes": ["Our DFT code projects the states on free atoms' orbitals, made orthogonal by Löwdin's method, and our own script averages over energy, so counts and shares are approximate.", "A shell's centre is the mean energy of the middle 80% of its filled states, over all its element's atoms, and its marks are the means around their 10% and 90% points. Its count includes its share of the bonds, so a formally empty shell has one too.", "Energies are from the valence-band top, and states are counted down to −17 eV. A shell may have gaps between its marks, so its centre is a mean and needn't be a level. Weight in a distant band can pull a mark far out, and the centre too.", "The shares of the highest filled and the lowest empty state are means over any states that are degenerate with them. Those within 0.3 eV can differ, since a flatter band nearby can outweigh that state.", "The rest of the states lies in shells that aren't named, such as most elements' outer s, or in no orbital, as between the atoms. Most metals' empty p shells aren't projected on, so their neighbours' counts and shares take in part of that weight.", "The d shell of Pr is wide enough to take in part of the neighbours' states, so its weight in the filled states can be too high.", "The remaining notes are on the crystal's structure and ground state.", "Pr is calculated as trivalent, with its 4f electrons held in the core, so their moment and levels are left out. Its PAW file is pslibrary's, regenerated with an added f projector that was set by agreement with VASP.", "The gap in r²SCAN+rVV10 is usually too narrow, but the 4f levels that are left out, above all Pr's and Tb's, can really lie inside a wide gap, and make the real one narrower still."], "structure": {"cell": {"a": 12.538, "b": 8.75, "c": 7.908}, "sites": [["K", "8d", 0.1718, 0.0058, 0.0524], ["Pr", "4c", 0.0075, 0.25, 0.5799], ["Cl", "4c", 0.0057, 0.25, 0.9344], ["Cl", "4c", 0.184, 0.25, 0.3664], ["Cl", "4c", 0.2898, 0.25, 0.8319], ["Cl", "8d", 0.0796, 0.545, 0.6692]], "relaxed_in": "r²SCAN+rVV10", "starting_structure": "a calculated one from the Materials Project"}, "values": {"filled_shells": {"K 3p": {"electrons_per_atom": 6.0, "centre_eV": -10.96, "lower_mark_eV": -11.0, "upper_mark_eV": -10.9}, "Pr 5d": {"electrons_per_atom": 1.6, "centre_eV": null, "lower_mark_eV": null, "upper_mark_eV": -0.9}, "Cl 3p": {"electrons_per_atom": 5.6, "centre_eV": -1.07, "lower_mark_eV": -2.2, "upper_mark_eV": -0.3}}, "shares_within_0.3_eV_of_the_valence_band_top_percent": {"Cl 3p": 98, "Pr 5d": 1, "the rest": 1}, "shares_within_0.3_eV_of_the_conduction_band_bottom_percent": {"Pr 5d": 83, "Cl 3p": 9, "the rest": 8}, "shares_of_the_highest_filled_state_percent": {"Cl 3p": 99, "the rest": 1}, "shares_of_the_lowest_empty_state_percent": {"Pr 5d": 82, "Cl 3p": 7, "the rest": 11}}, "ground_state": {"method": "r²SCAN+rVV10", "program": "our DFT code", "energy_above_hull_meV_per_atom": 0, "magnetic_order_without_4f_moments": "none"}, "notes_on_the_results": {"notes": ["Part of Pr 5d lies far down, among the s bands, which pull its lower mark down to −13.2 eV, and can pull its centre too, which comes out at −3.06 eV, so neither is given as a value.", "The highest energy at which K 3p holds most of the states is −10.78 eV, and the next band begins 8.15 eV above that."]}, "run_times": {"this_property": ["Our DFT code, r²SCAN+rVV10 single point with density of states (32 atoms, 36 k-points, 245-point k-mesh for the density of states): 83 s on 16 vCPUs (AMD EPYC)."]}}